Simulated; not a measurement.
{"formula": "Na14Cd2O9", "space_group": "P-3", "property": "point defect", "of": {"defect": "Na on Cd's site"}, "method": {"name": "r²SCAN supercell at one k-point, searched from several starting structures in PBEsol, relaxed in VASP, given its energies by single points in our DFT code, corrected for its size, and set against HSE06's band edges", "program": "VASP 6.6.1 for the supercells' structures, with our DFT code for their energies, our DFT code for the band edges and the permittivity, and pydefect 0.10.1 for the correction", "known_error": "This sort of defect wasn't checked systematically, but donors' levels deeper than 0.1 eV were 0.4 eV from measured ones on average, and anion vacancies' 0.6 eV, and localised holes were up to 0.8 eV too deep; formation energies were 0.5 eV off for Schottky and Frenkel pairs, nearly all in halides, and a like calculation of neutral oxygen vacancies was 0.8 eV off. All those tests but the oxygen vacancies' had VASP's energies for the supercells, and not our DFT code's. The cells weren't relaxed again in our DFT code, which would usually change the energies only slightly. A capture's relaxation and emission peak are more sensitive to that."}, "notes": ["Charges from +3 to −1 were calculated, in a supercell of 75 atoms whose images lie 11.5 Å apart. There, at one mean-value k-point, away from Γ, VASP relaxed 17 defect structures with PBEsol, and then, with r²SCAN, the best at each charge that the defect held. A relaxation stops, often at its first step in the second functional, once it is predicted to gain under 4 meV more in the first or 8 meV in the second, and that gain is counted. One that runs out of steps may have up to 50 meV left. The size correction (after Kumagai and Oba) uses a static permittivity of 6.6 to 7.7 by axis.", "The remaining notes are on the crystal's structure and ground state.", "The gap of an oxide of Zn, Cd, In or tetravalent Sn in r²SCAN is often half the real one."], "caution": "Some of these results are doubtful; see the notes after them.", "values": {"host_band_gap_eV": 2.89, "stable_charges": [0, -1], "further_charges_may_be_stable": true, "transition_levels": [{"charges": "0/-1", "above_valence_band_eV": 1.53, "below_conduction_band_eV": 1.35, "kind": "hole localised at the defect"}], "formation_energy_with_fermi_level_at_valence_band_top_eV": {"+1": null, "0": 0.62, "-1": 2.15}, "formation_energy_with_fermi_level_in_mid_gap_eV": 0.62, "growth_for_these_energies": {"favours_the_defect": "most", "chemical_potentials_from_elements_at_0_K_eV": {"Na": -1.48, "Cd": -1.76}, "in_equilibrium_with": ["O₂ gas at 1000 K and 1 bar", "solid Na₂O from the Materials Project", "solid Na₆CdO₄ from Alexandria"]}, "opposite_growth": {"chemical_potentials_from_elements_at_0_K_eV": {"Na": -0.6, "Cd": 0.0}, "in_equilibrium_with": ["elemental Cd", "solid Na₂O from the Materials Project", "solid Na₆CdO₄ from Alexandria"], "adds_to_formation_energy_eV": 0.88}, "unpaired_electrons": {"0": 1, "-1": 0}, "capture_of_a_carrier": {"charge_before": 0, "captures": "electron", "zero_phonon_line_eV": 1.35, "relaxation_energy_eV": 0.73, "mean_phonon_energy_meV": 40, "huang_rhys_factor": 18.5, "classical_barrier_to_nonradiative_capture_eV": 0.13, "emission_peak_if_radiative_eV": 0.62, "emission_width_at_300_K_eV": 0.5}}, "structure": {"cell": {"a": 6.728, "c": 9.374}, "sites": [["Na", "2c", 0, 0, 0.2539], ["Na", "6g", 0.0411, 0.3583, 0.0922], ["Na", "6g", 0.0609, 0.6867, 0.4094], ["Cd", "2d", "1/3", "2/3", 0.7403], ["O", "1a", 0, 0, 0], ["O", "2d", "1/3", "2/3", 0.9753], ["O", "6g", 0.0388, 0.6947, 0.6598]], "relaxed_in": "r²SCAN", "starting_structure": "a calculated one from the Materials Project"}, "ground_state": {"method": "r²SCAN", "program": "our DFT code", "energy_above_hull_meV_per_atom": 2, "magnetic_order": "none"}, "notes_on_the_results": {"notes": ["Aligned by the mean electrostatic potential, HSE06's valence-band top lies 0.69 eV below r²SCAN's, and its conduction-band bottom 0.19 eV above r²SCAN's, whose gap is 2.00 eV with the supercell's settings. Unless it is said below, a deep level stays put while those edges move, so its depth changes by that edge's shift.", "The formation energies and levels are from single points in our DFT code with r²SCAN, at the same k-point, on the structures that VASP relaxed: the perfect cell's and the defect's at charges of +3, +2, +1, 0 and −1, and also as the trapped hole distorts it. The elements' energies are our DFT code's too, as the chemical potentials are. The structures, the spins, the orbitals that decide which states count and the relaxation that follows a capture are VASP's. So are r²SCAN's own gap and band edges above, and the energy by which the perfect crystal traps a carrier, which therefore compares only roughly with the energies here.", "At the level (0/−1) the hole is localised on a single O (one with 7 Na neighbours). Its energy is taken from the orbital that it empties, in the distorted cell with that orbital filled, since r²SCAN would spread it out, and moves with the valence-band top from r²SCAN to HSE06. It isn't known whether the defect can turn positive, since no starting structure put a second hole into the first one's distortion.", "At a charge of −1, it has 4 O at 2.27 Å, where Cd had 4 O at 2.21 Å. At a charge of 0 the defect has the localised hole. 84% of its orbital is on one O. The O's 7 bonds to Na, of 2.26 to 2.45 Å, lengthen by between 0.03 and 0.16 Å.", "At a charge of +1 it or the atoms near it can rearrange, but the best such structure that was found didn't come out stable: it has 4 O at 2.13 to 2.30 Å, where Cd had 4 O at 2.21 Å, and lies 0.3 Å off the site, and one O atom has moved 2.4 Å off its site, and two O have formed a bond of 1.56 Å.", "These energies put the crystal 2 meV per atom above its competing phases of other formulas, which is within the functional's error, so it is taken as level with them, which narrows the chemical potentials' range or fixes them.", "At a charge of 0 the defect can capture an electron from the conduction-band bottom, which frees 1.35 eV. The atoms then move, by 2.2 amu^½ Å in mass-weighted distance, and give 0.73 eV to phonons, so the emission peaks at 0.62 eV. Of that relaxation, 0.35 eV is the correction for the cell's size, mostly for the ions' polarisation beyond it. The motion and its forces are only those within the cell. By the forces that set off that motion, the phonons' mean energy is 40 meV, and so the Huang–Rhys factor is 18. That makes the band 0.40 eV wide at half its height in the cold, and 0.50 eV at 300 K. The two states' parabolas cross 0.13 eV up, which is the classical barrier to capture without light. Any error in HSE06's gap passes into these energies. Stiff modes rule the phonons' mean energy, so the Huang–Rhys factor is a lower bound. In our tests in GaN, this method's emission peaks were 0.15 to 0.9 eV too low.", "By this method a hole also traps itself in the perfect crystal, by 0.66 eV, so no more than the rest of its depth binds it to the defect.", "O₂ is taken as no richer than at 1000 K and 1 bar, and all else is at 0 K. With the Fermi level less than 0.74 eV below the conduction-band bottom its energy is below zero, so it would form until it had pushed the Fermi level back.", "Only the nearest neighbours are listed, so longer bonds may be left out. HSE06 often makes so wide a gap too narrow, by a few tenths of an eV or, in the widest, by over 2 eV, so levels may lie further from one edge or both than is given, and one just inside the true gap may be missed. The edges' error also passes into the formation energies of charged states, and of those with a shallow or localised carrier.", "With two or more holes, this defect may have a lower structure than the search found, since two O atoms can then bond, and not every pair was tried. So the values that this is likeliest to change aren't given, and the others are for the structures that were found."]}, "run_times": {"this_property": ["Our DFT code, r²SCAN single point (25 atoms, 24 k-points): 13 s on 4 vCPUs (AMD EPYC).", "Our DFT code, HSE06 single point (25 atoms, 24 k-points): 55 s on 16 vCPUs (AMD EPYC).", "Our DFT code, r²SCAN single point with band energies (25 atoms, 48 k-points, bands at 4 k-points): 16 s on 4 vCPUs (AMD EPYC).", "Our DFT code, r²SCAN DFPT Γ-point phonons, permittivity and Born charges with their ground state (25 atoms, 48 k-points, further k-points of its own for the field's response): 73 s on 16 vCPUs (AMD EPYC).", "pydefect, finite-size charge corrections, 23 runs: 2 to 4 s each on 4 vCPUs, summing to 61 s.", "Our DFT code, r²SCAN single point, 7 runs (75 atoms, 1 k-point): from 20 s (charged cell) to 66 s (spin-polarised) on 4 vCPUs (Intel Xeon), summing to 3.8 min.", "Our DFT code, r²SCAN single point with band energies (25 atoms, 48 k-points, bands at 13 k-points): 15 s on 4 vCPUs (Intel Xeon).", "Its runs, timed or not, include those on the perfect crystal, and any on an element, but not those behind its hull of competing phases."]}}